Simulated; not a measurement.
{"subject": "MgZnO₂ with Sn on 12.5% of the Mg sites (2.6×10²¹ cm⁻³)", "series": ["Dopants on 12.5% of the Mg sites of MgZnO₂ (2.6×10²¹ cm⁻³)", "Sn on Mg in MgZnO₂"], "host": {"name": "MgZnO₂", "space_group": "Pmc2_1", "conventional_vectors_ang": {"a": [-3.265, 0.0, 0.0], "b": [0.0, 5.614, 0.0], "c": [0.0, 0.0, -5.153]}, "about": "Its lattice was relaxed beforehand in our DFT code, with r²SCAN. It's an ordered model of an alloy whose real crystals are usually disordered.", "conduction_edge_at": "Γ", "valence_edge_at": "Γ"}, "cell": {"about": "One neutral dopant in a periodic cell with the undoped lattice, so the dopants form an ordered array, all of them substitutional, with no pairs, clusters or compensating defects. It doesn't show whether so much can be dissolved, or how much of it would be active in a real sample. In particular, one neutral dopant can't form a negative DX centre by taking another's electron.", "formula": "Mg7Zn8O16Sn", "nearest_dopants_apart_ang": 7.6, "vectors_ang": [[0.0, -5.614, 5.153], [0.0, 5.614, 5.153], [-6.529, 0.0, -5.153]]}, "structure": {"method": "r²SCAN in VASP 6.6.1 (our patched build), on a k-mesh of 4×4×4, shifted off Γ, with our own optimiser. PBEsol first relaxed 6 starts with no symmetry in a cell of 64 atoms: the dopant on its site, with its neighbours moved out or in, with a bond broken in either of two ways, and shaken. r²SCAN then relaxed the lowest few there, each with the symmetry that it nearly had, and the best once more with no symmetry and a bond stretched. That search was repeated in a cell of 32 atoms, where free electrons cost more, and its best form, if new, was tried too. The lowest, and up to five others that might be lower at this concentration, were then relaxed in this cell. A form with less symmetry is taken only if it's lower by about 0.03 eV. In r²SCAN, a dopant whose valence differs from the replaced atom's began with a moment, and unless one is given lost it, or was lower without it. A hybrid's own relaxation, which wasn't run, might trap a carrier that this leaves free.", "known_error": "The search can miss a lower form for a dopant with two or more spare electrons. ", "site": "Mg site, beside 4 O", "point_group": "m", "keeps_the_site's_symmetry": true, "dopant's_move_ang": 0.13, "bonds_ang": ["O 2.108", "O 2.108", "O 2.130", "O 2.752"], "the_replaced_atom's_bonds_ang": ["O 1.957", "O 1.957", "O 1.967", "O 1.973"], "atoms_near_the_dopant_ang": ["Sn 0.000 0.000 0.000", "O 1.661 0.926 0.909", "O -1.661 0.926 0.909", "O 0.000 -1.900 0.962", "O 0.000 -0.026 -2.751", "Zn 1.614 -2.750 0.121", "Zn -1.614 -2.750 0.121", "Mg -3.222 0.010 0.120", "Mg 3.222 0.010 0.120", "Zn 1.672 0.948 -2.595", "Zn -1.672 0.948 -2.595", "Zn 1.716 2.759 0.122", "Zn -1.716 2.759 0.122", "Mg 0.000 -1.956 -2.652", "O 0.000 -0.030 3.452", "Zn 1.625 0.924 2.926", "Zn -1.625 0.924 2.926", "Mg 0.000 -1.925 2.962", "O 0.000 3.606 0.517", "O 1.593 -2.750 -1.863", "O -1.593 -2.750 -1.863", "O 3.212 -0.027 -1.837", "O -3.212 -0.027 -1.837", "O 1.699 2.762 -1.851", "O -1.699 2.762 -1.851"], "notes": ["Here the host is distorted throughout the cell, which changes its bands too."]}, "lattice_strain": {"method": "r²SCAN in VASP 6.6.1 (our patched build): the doped cell's stress, less the undoped cell's and corrected for the plane waves' cutoff and the forces left on its atoms, over the host's stiffness. This is the strain that would free the cell, to first order, averaged over the dopant's orientations. It includes the free carriers' own effect. The bands below are at the undoped lattice, and the gap's further change is the undoped host's under this strain, in r²SCAN.", "known_error": "Against measured lattices, for 17 dopants in Si, Ge, diamond, GaAs, GaSb and two oxides, the median error in the strain over the dopants' density was 0.25 Å³, or 9%, with every sign right, which passed our check. In those oxides, Nb's in SrTiO₃ was 1% too large, and Sn's in In₂O₃ 37% too small. It has no layered host.", "mean_linear_strain_percent": 0.866, "by_axis_percent": {"along a": 0.289, "along b": 0.411, "along c": 1.898}, "linear_strain_over_the_dopants'_density_ang3": 3.27, "gap's_further_change_eV": -0.104}, "bands": {"method": "Each method is a self-consistent run in VASP 6.6.1 (our patched build) on the structure above, with a Gaussian smearing of 0.08 eV and no spin–orbit coupling. Our own script unfolds its orbitals by projecting them on the host's Bloch states. A doped cell's band edge is where most of the weight of the host's edge state has gone, so the dopant's own states may lie in the gap beyond it. Where the dopant splits degenerate states, an edge or valley is the mean of those that fold onto one k-point of the cell. Changes are from the same cell with no dopant, and an edge's own shift is against the mean potential at the cores of the host's atoms beyond the dopant's neighbours. A share on an atom is that of the weight within all the atoms' spheres. Carriers count as free where over half of their orbital (or 35%, if that gives a whole number of them) lies on the host's few states nearest the edge, or nearly all on its nearest dozen, and the edge itself holds some. Two filled orbitals that share one such state evenly count as one. The plane waves reach 430 eV, with the PAW files Mg_GW, O_GW, Sn_d and Zn_GW. Levels are from the doped cell's valence edge, and their ranges are over the k-points that were run. The dopant's own are the states with over a quarter of their weight on it, within the energies that were looked at. For these levels, an edge that isn't well defined is taken as the undoped cell's, aligned by the potential at the cores, or, in a cell with no free carriers or partly filled band, as its lowest empty level, if that is higher.", "known_error": "Which of a dopant's carriers are bound, and its own levels, weren't checked against measurements, and one dopant in a cell can't be a mixture of charge states. Mo on 6.25% of In₂O₃'s In sites has no free electrons here in HSE06, though measured Mo-doped films have 2 to 5×10²⁰ cm⁻³. In our tests on F in ZnO and Al in Si, a cutoff of 620 eV with finer grids moved the meta-GGAs' change of gap, Fermi level and mass by at most 1%. For Al in 54 atoms of Si, a finer k-mesh moved HSE06's by 3%, 1% and under 1%. The array's shape matters. For 147 dopants in two shapes of cell, scaled to one concentration, r²SCAN's change of gap differed by a median of 0.012 eV (28% of it), and for one in ten by over 0.04 eV, or more than its own size.", "HSE06, a screened hybrid": {"k_mesh": "3×3×3, through Γ", "spin": "It was run without spin.", "outcome": "It gives no free carriers.", "undoped_gap_eV": 3.845, "conduction_edge": {"note": "It isn't well defined, since the dopant spreads its weight over levels that lie well apart.", "split_between": [{"shift_eV": -2.462, "weight_percent": 38}, {"shift_eV": 0.99, "weight_percent": 57}]}, "valence_edge": {"shift_eV": -0.077, "weight_kept_percent": 82, "on_the_dopant_percent": 0.1, "split_between": [{"shift_eV": -0.28, "weight_percent": 39}, {"shift_eV": 0.114, "weight_percent": 42}]}, "gap_between_the_cell's_filled_and_empty_bands_at_the_k_points_run_eV": 2.883, "conduction_band_at_the_level_that_one_electron_for_each_dopant_would_reach": {"slope_over_the_undoped_band's": 0.71, "with_only_the_seven_nearest_put_down_to_the_array": 0.7, "with_the_array's_own_slowing": 0.47, "weight_kept_percent": 60, "on_the_dopant_percent": 14.0, "mostly_in_its_shell": "p", "on_the_replaced_atom_when_undoped_percent": 1.1}, "impurity_bands_in_the_gap": [{"mean_eV": 0.16, "range_eV": [0.03, 0.24], "filled_percent": 100, "on_the_dopant_percent": 0, "on_its_neighbours_percent": 24, "can_hold_electrons": 2}, {"mean_eV": 1.92, "range_eV": [1.46, 2.03], "filled_percent": 100, "on_the_dopant_percent": 35, "on_its_neighbours_percent": 50, "can_hold_electrons": 2}], "dopant's_own_levels": [{"shell": "s", "range_at_its_few_k_points_eV": [1.8, 2.03], "on_the_dopant_percent": 35}, {"shell": "p", "range_at_its_few_k_points_eV": [6.03, 6.44], "on_the_dopant_percent": 32}], "energies_looked_at_eV": [-1.3, 8.4], "notes": ["Its k-mesh is too coarse to give a wide band's mean level or filling, and may part one such band into several entries."]}, "r²SCAN, a meta-GGA": {"k_mesh": "6×6×6, shifted off Γ", "spin": "It was run without spin.", "outcome": "It gives no free carriers.", "undoped_gap_eV": 2.657, "conduction_edge": {"note": "It isn't well defined, since the dopant spreads its weight over levels that lie well apart.", "split_between": [{"shift_eV": -1.75, "weight_percent": 42}, {"shift_eV": 1.019, "weight_percent": 51}]}, "valence_edge": {"shift_eV": -0.069, "weight_kept_percent": 81, "on_the_dopant_percent": 0.1, "split_between": [{"shift_eV": -0.275, "weight_percent": 37}, {"shift_eV": 0.103, "weight_percent": 44}]}, "gap_between_the_cell's_filled_and_empty_bands_at_the_k_points_run_eV": 2.129, "conduction_band_at_the_level_that_one_electron_for_each_dopant_would_reach": {"slope_over_the_undoped_band's": 0.73, "with_only_the_seven_nearest_put_down_to_the_array": 0.72, "with_the_array's_own_slowing": 0.5, "weight_kept_percent": 63, "on_the_dopant_percent": 12.0, "mostly_in_its_shell": "p", "on_the_replaced_atom_when_undoped_percent": 1.0}, "impurity_bands_in_the_gap": [{"mean_eV": 0.14, "range_eV": [0.04, 0.22], "filled_percent": 100, "on_the_dopant_percent": 0, "on_its_neighbours_percent": 21, "can_hold_electrons": 2}, {"mean_eV": 1.45, "range_eV": [0.97, 1.61], "filled_percent": 100, "on_the_dopant_percent": 30, "on_its_neighbours_percent": 52, "can_hold_electrons": 2}], "dopant's_own_levels": [{"shell": "s", "lies": "in the gap", "mean_eV": 1.47, "range_eV": [1.2, 1.61], "filled_percent": 100, "on_the_dopant_percent": 30}, {"shell": "p", "lies": "in the conduction band", "mean_eV": 5.12, "range_eV": [4.75, 5.77], "filled_percent": 0, "on_the_dopant_percent": 30}], "energies_looked_at_eV": [-1.3, 7.2]}, "TASK, a meta-GGA made for band gaps": {"k_mesh": "6×6×6, shifted off Γ", "spin": "It was run without spin.", "outcome": "It gives no free carriers.", "undoped_gap_eV": 3.776, "conduction_edge": {"note": "It isn't well defined, since the dopant spreads its weight over levels that lie well apart.", "split_between": [{"shift_eV": -2.661, "weight_percent": 31}, {"shift_eV": 0.841, "weight_percent": 62}]}, "valence_edge": {"shift_eV": -0.066, "weight_kept_percent": 81, "on_the_dopant_percent": 0.1, "split_between": [{"shift_eV": -0.275, "weight_percent": 41}, {"shift_eV": 0.141, "weight_percent": 41}]}, "gap_between_the_cell's_filled_and_empty_bands_at_the_k_points_run_eV": 3.017, "impurity_bands_in_the_gap": [{"mean_eV": 0.17, "range_eV": [0.08, 0.26], "filled_percent": 100, "on_the_dopant_percent": 0, "on_its_neighbours_percent": 22, "can_hold_electrons": 2}, {"mean_eV": 1.53, "range_eV": [1.18, 1.67], "filled_percent": 100, "on_the_dopant_percent": 30, "on_its_neighbours_percent": 55, "can_hold_electrons": 2}], "dopant's_own_levels": [{"shell": "s", "lies": "in the gap", "mean_eV": 1.53, "range_eV": [1.24, 1.67], "filled_percent": 100, "on_the_dopant_percent": 30}, {"shell": "p", "lies": "in the conduction band", "mean_eV": 5.91, "range_eV": [5.28, 7.11], "filled_percent": 0, "on_the_dopant_percent": 32}], "energies_looked_at_eV": [-1.3, 8.2]}, "LAK, a meta-GGA made for gaps and bonding": {"k_mesh": "6×6×6, shifted off Γ", "spin": "It was run without spin.", "outcome": "It gives no free carriers.", "undoped_gap_eV": 2.852, "conduction_edge": {"note": "It isn't well defined, since the dopant spreads its weight over levels that lie well apart.", "split_between": [{"shift_eV": -1.851, "weight_percent": 41}, {"shift_eV": 1.014, "weight_percent": 53}]}, "valence_edge": {"shift_eV": -0.067, "weight_kept_percent": 81, "on_the_dopant_percent": 0.1, "split_between": [{"shift_eV": -0.266, "weight_percent": 39}, {"shift_eV": 0.119, "weight_percent": 42}]}, "gap_between_the_cell's_filled_and_empty_bands_at_the_k_points_run_eV": 2.244, "conduction_band_at_the_level_that_one_electron_for_each_dopant_would_reach": {"slope_over_the_undoped_band's": 0.73, "with_only_the_seven_nearest_put_down_to_the_array": 0.72, "with_the_array's_own_slowing": 0.51, "weight_kept_percent": 65, "on_the_dopant_percent": 12.0, "mostly_in_its_shell": "p", "on_the_replaced_atom_when_undoped_percent": 1.1}, "impurity_bands_in_the_gap": [{"mean_eV": 0.15, "range_eV": [0.06, 0.24], "filled_percent": 100, "on_the_dopant_percent": 0, "on_its_neighbours_percent": 22, "can_hold_electrons": 2}, {"mean_eV": 1.53, "range_eV": [1.07, 1.69], "filled_percent": 100, "on_the_dopant_percent": 31, "on_its_neighbours_percent": 52, "can_hold_electrons": 2}], "dopant's_own_levels": [{"shell": "s", "lies": "in the gap", "mean_eV": 1.54, "range_eV": [1.15, 1.69], "filled_percent": 100, "on_the_dopant_percent": 32}, {"shell": "p", "lies": "in the conduction band", "mean_eV": 5.46, "range_eV": [4.99, 6.54], "filled_percent": 0, "on_the_dopant_percent": 30}], "energies_looked_at_eV": [-1.3, 7.4]}, "agreement": "The methods agree on the number of free carriers."}, "run_times": ["PBEsol relaxation of a doped cell in VASP, 12 runs (32 to 64 atoms): 117 to 1,000 s each on 8 vCPUs (AMD EPYC, Intel Xeon).", "r²SCAN relaxation of a doped cell in VASP, 7 runs (32 to 64 atoms): 580 to 4,257 s each on 32 vCPUs (AMD EPYC, Intel Xeon).", "r²SCAN relaxation of a doped cell in VASP, 2 runs (32 atoms): 735 to 2,712 s each on 16 vCPUs (AMD EPYC).", "r²SCAN bands of the doped cell in VASP (32 atoms): 354 s on 32 vCPUs (Intel Xeon).", "r²SCAN stress of the doped cell in VASP (32 atoms): 659 s on 32 vCPUs (AMD EPYC).", "r²SCAN stress of the undoped cell in VASP (32 atoms): 444 s on 32 vCPUs (AMD EPYC).", "r²SCAN bands of the undoped cell in VASP (32 atoms): 404 s on 32 vCPUs (AMD EPYC).", "TASK bands of the doped cell in VASP (32 atoms): 538 s on 32 vCPUs (Intel Xeon).", "TASK bands of the undoped cell in VASP (32 atoms): 360 s on 32 vCPUs (AMD EPYC).", "LAK bands of the doped cell in VASP (32 atoms): 483 s on 32 vCPUs (AMD EPYC).", "LAK bands of the undoped cell in VASP (32 atoms): 574 s on 32 vCPUs (Intel Xeon).", "HSE06 bands of the doped cell in VASP (32 atoms): 2,681 s on 32 vCPUs (AMD EPYC).", "HSE06 bands of the undoped cell in VASP (32 atoms): 1,768 s on 32 vCPUs (Intel Xeon)."]}